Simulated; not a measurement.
{"formula": "La2ZnVO6", "space_group": "P2_1/c", "property": "altermagnetism and spin splitting", "method": {"name": "r²SCAN+U (U = 1 eV on V)", "program": "dft", "known_error": "Its classing of a given order agreed with a second analysis for all 137 antiferromagnets in our tests, so it is as sure as the calculated order and structure."}, "notes": ["In the calculated order, spins are opposed in half of the V–V pairs at 5.54 Å and in all at 5.57 Å. The real crystal's pattern can be another.", "The remaining notes are on the crystal's structure and ground state.", "r²SCAN+U can choose the wrong magnetic order, or give one to a crystal that really has none.", "A U can give moments to a compound with one d electron that really has none, as it does the metal SrVO₃, and VO₂, whose ions really pair."], "values": {"is_altermagnet": false, "largest_spin_moment_within_a_sphere_μB": 0.77, "best_other_order_less_best_altermagnet_meV_per_magnetic_atom": -0.9}, "structure": {"cell": {"a": 5.573, "b": 5.636, "c": 9.528, "beta": 125.62}, "sites": [["La", "4e", 0.2385, 0.0376, 0.7495], ["Zn", "2a", 0, 0, 0], ["V", "2d", 0.5, 0, 0.5], ["O", "4e", 0.1792, 0.2063, 0.4587], ["O", "4e", 0.2502, 0.7199, 0.4561], ["O", "4e", 0.342, 0.015, 0.2651]], "relaxed_in": "r²SCAN+U (U = 1 eV on V)", "starting_structure": "a calculated one from the Alexandria database"}, "ground_state": {"method": "r²SCAN+U", "program": "dft", "energy_above_hull_meV_per_atom": 1, "magnetic_order": "antiferromagnetic"}, "notes_on_the_results": {"notes": ["It isn't an altermagnet, since a translation takes one spin's atoms to the other's, which makes the two spins' bands the same at every k-point. Of the orders that were searched, the best altermagnet lies 0.9 meV per V higher. That compares the best order of each sort on the structure and k-points of the search's rougher runs, and so leaves out what each gains by relaxing."]}}